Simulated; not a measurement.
{"formula": "PtCu6Zn", "space_group": "P4/mmm", "property": "orbital make-up of the electronic states", "method": {"name": "r²SCAN, with Löwdin's projections of the states", "program": "our DFT code", "known_error": "In our tests on 61 crystals, our DFT code and VASP agreed within 0.05 eV on a centre and 1 point on a share nine times in ten, but another choice of orbitals often changes a share by 10 to 60% of itself, and typically moves a centre by 0.1 eV, or by 0.3 for an early metal's d and 0.7 for a metal's p."}, "notes": ["Our DFT code projects the states on free atoms' orbitals, made orthogonal by Löwdin's method, and our own script averages over energy, so counts and shares are approximate.", "A shell's centre is the mean energy of the middle 80% of its filled states, over all its element's atoms, and its marks are the means around their 10% and 90% points. Its count includes its share of the bonds, so a formally empty shell has one too.", "In our tests against measurement (in arXiv:1505.05245 and arXiv:2007.11150), r²SCAN put the d states of Zn and Cd 1.6 to 3.2 eV too high.", "Energies are from the Fermi level, and states are counted down to −12 eV, or −17 for Zn 3d. A shell may have gaps between its marks, so its centre is a mean and needn't be a level. Weight in a distant band can pull a mark far out, and the centre too.", "Densities of states are of both spins, and are converged to about 5%, except beside narrow peaks and in dips. Those at the Fermi level are averaged over about 0.1 eV, so beside a steep edge they take in its tail.", "These states are calculated without spin–orbit coupling, which would split Pt 5d."], "caution": "Some of these results are doubtful; see the notes after them.", "values": {"filled_shells": {"Pt 5d": {"electrons_per_atom": 9.3, "centre_eV": -3.52, "lower_mark_eV": -5.6, "upper_mark_eV": -1.3}, "Cu 3d": {"electrons_per_atom": 9.8, "centre_eV": -2.99, "lower_mark_eV": -4.6, "upper_mark_eV": -1.7}, "Zn 3d": {"electrons_per_atom": 10.0, "centre_eV": -7.75, "lower_mark_eV": -7.9, "upper_mark_eV": -7.1}}, "states_at_the_fermi_level_per_eV_per_atom": 0.28, "mean_states_per_eV_per_atom_in_ranges_from_the_fermi_level": {"−1.5 to 0 eV": 0.59, "−0.3 to 0 eV": 0.26, "0 to 0.3 eV": 0.27, "0 to 1.5 eV": 0.27}, "shares_at_the_fermi_level_percent": {"Cu 3d": 26, "Pt 5d": 12, "the rest": 61}, "states_at_the_fermi_level_per_eV_per_atom_of_its_element": {"Pt 5d": 0.28, "Cu 3d": 0.098, "Zn 3d": 0.008}}, "structure": {"cell": {"a": 5.171, "c": 3.654}, "sites": [["Pt", "1a", 0, 0, 0], ["Cu", "2f", 0, 0.5, 0], ["Cu", "4k", 0.2543, 0.2543, 0.5], ["Zn", "1c", 0.5, 0.5, 0]], "relaxed_in": "r²SCAN", "starting_structure": "a calculated one from the Alexandria database"}, "ground_state": {"method": "r²SCAN", "program": "our DFT code", "energy_above_hull_meV_per_atom": 45, "magnetic_order": "none"}, "notes_on_the_results": {"notes": ["Within 1.5 eV of the Fermi level the density of states, per eV and atom and averaged over about 0.1 eV, is highest (1.90) at the lower end of that range. Within 1.5 eV of the Fermi level it is lowest (0.24) at +0.35 eV.", "The rest of the states lies in shells that aren't named, such as most elements' outer s, or in no orbital, as between the atoms. At the Fermi level it is so large that the named shells are a poor description. Most metals' empty p shells aren't projected on, so their neighbours' counts and shares take in part of that weight."]}, "run_times": {"this_property": ["Our DFT code, r²SCAN single point with density of states (8 atoms, 490 k-points, 3,042-point k-mesh for the density of states): 13 s on 16 vCPUs (AMD EPYC)."]}}